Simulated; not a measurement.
{"material": "amorphous Zr₆₆Ta₃₄", "nominal_atomic_percent": {"Ta": 34.0, "Zr": 66.0}, "how_its_cells_were_made": "The learned potential PET-MAD-S 1.6 cooled 6 melts of about 100 atoms (starting temperature 2200 to 2600 K) at 19 to 52 K/ps, with its pressure corrected to DFT's, to 45% of their starting temperature, and then to 300 K in a few ps. VASP, in r²SCAN at one k-point, without spin, then relaxed each glass's atoms and volume at 0 K. So fast a quench leaves more disorder than a real glass has, and the composition may really crystallise or unmix.", "cell": "Number 2 of 5. One cell's values scatter about the glass's.", "atoms_in_the_cell": {"Ta": 34, "Zr": 66}, "structure": {"method": "A learned potential's quench, relaxed in r²SCAN by VASP.", "cubic_cell_side_angstrom": 12.927, "positions_angstrom": {"Ta": [[2.63, 12.84, 1.99], [8.71, 11.66, 7.92], [5.2, 5.52, 11.51], [1.27, 10.98, 7.46], [7.08, 5.93, 9.38], [3.65, 4.88, 0.97], [6.89, 12.06, 5.78], [4.84, 4.62, 4.04], [0.43, 9.68, 12.19], [0.57, 8.29, 6.62], [10.54, 11.46, 2.42], [0.09, 1.41, 1.15], [0.33, 5.18, 10.51], [2.14, 5.4, 3.23], [6.14, 11.28, 10.45], [7.57, 0.79, 3.58], [4.19, 9.9, 2.12], [6.39, 10.14, 12.9], [7.4, 3.6, 4.1], [4.75, 7.64, 0.23], [1.46, 0.52, 8.59], [1.61, 6.12, 8.04], [6.83, 8.29, 2.0], [4.35, 7.19, 2.96], [6.05, 10.33, 7.86], [1.01, 4.4, 0.41], [2.04, 0.64, 5.83], [2.76, 2.09, 0.32], [5.41, 2.87, 12.55], [11.81, 9.01, 1.64], [12.66, 3.45, 3.03], [5.72, 3.31, 9.85], [4.0, 12.05, 6.95], [6.11, 7.5, 7.17]], "Zr": [[2.64, 3.74, 5.9], [11.01, 7.38, 5.28], [5.12, 12.7, 0.47], [11.14, 3.92, 0.47], [12.34, 11.73, 9.84], [1.88, 7.66, 1.08], [0.76, 8.68, 9.54], [8.29, 9.33, 6.1], [3.33, 8.89, 7.61], [8.28, 3.16, 8.73], [12.08, 12.58, 6.82], [3.55, 6.6, 5.73], [8.02, 4.31, 11.79], [0.17, 2.09, 11.21], [8.76, 6.29, 7.01], [11.71, 6.61, 8.29], [8.13, 2.77, 1.3], [9.37, 6.48, 1.33], [9.73, 11.95, 5.02], [5.35, 9.41, 4.93], [8.2, 8.82, 9.17], [5.21, 2.23, 2.37], [10.5, 1.2, 8.76], [0.19, 5.32, 5.5], [10.77, 3.76, 10.25], [9.27, 9.57, 0.45], [2.41, 10.62, 4.76], [1.6, 12.51, 12.05], [9.46, 8.85, 3.39], [12.24, 10.16, 4.64], [0.48, 3.31, 8.21], [9.09, 11.45, 10.81], [5.29, 1.77, 5.52], [10.6, 4.03, 6.98], [8.2, 12.63, 0.66], [4.15, 5.57, 8.67], [1.4, 8.04, 3.93], [9.78, 6.41, 10.47], [12.9, 12.92, 3.71], [11.05, 9.68, 7.7], [4.1, 0.81, 10.63], [10.96, 9.13, 10.84], [2.56, 6.9, 11.21], [2.34, 2.44, 3.25], [12.1, 6.86, 12.47], [1.1, 10.69, 1.83], [10.27, 1.4, 12.16], [7.43, 1.17, 11.05], [8.72, 1.69, 6.05], [6.36, 0.52, 8.35], [5.18, 8.37, 10.15], [3.41, 10.08, 12.34], [6.46, 5.3, 1.54], [3.69, 2.2, 8.03], [2.81, 3.7, 10.78], [10.33, 1.57, 2.76], [7.3, 10.92, 2.88], [7.52, 7.46, 12.0], [4.59, 12.38, 3.9], [6.23, 4.41, 6.77], [12.26, 6.24, 2.46], [11.63, 11.83, 12.85], [10.09, 4.56, 3.87], [3.16, 11.07, 9.66], [12.24, 2.17, 5.59], [7.16, 6.63, 4.39]]}}, "density": {"method": "The volume that VASP's r²SCAN gave after the learned potential's quench.", "known_error": "Against 31 measured amorphous metals it was 3% high on average, and its root-mean-square error in a change was 9%.", "g_per_cm3": 9.36}, "resistivity": {"method": "Calculated by the Kubo–Greenwood formula, in r²SCAN without spin, by our plane-wave PAW DFT code, at 500 eV on a shifted 3×3×3 mesh. The formula's delta function is broadened to a half-width of 0.1 eV at 1/e of its height. The conductivity is averaged over the axes. The structure is VASP's relaxed one, with no thermal motion, so the temperature enters only by the Fermi function. Spin–orbit coupling, localisation beyond the cell, and a real sample's impurities, voids and surfaces are left out.", "known_error": "It narrowly missed our bar on 93 measured amorphous metals with under 40% of Mn, Fe and Co. It was about 10% low on average, and the root-mean-square error of the logarithm was 26% (32% among films), against 53% for one constant. By a split made afterwards, the 71 that are based on transition metals give 21% against 28%, with 83% of clearly different pairs in the right order, where our bar is 85%. All ten that measure over 300 µΩ cm came out at 0.4 to 0.7 of that. Only one of the 93 held nitrogen, and none was a boride or phosphide of an early transition metal.", "at_300_k_microohm_cm": 134.0, "at_other_broadenings_microohm_cm": {"0.05 eV": 132.0, "0.2 eV": 135.0, "0.4 eV": 131.0}, "notes_on_the_results": {"cautions": ["Among the checked alloys that were calculated at 100 to 200 µΩ cm, one constant did as well as this method (22%), so a small difference from another such alloy may not be real."]}}, "density_of_states": {"method": "Our sums over the same levels, in r²SCAN without spin, by our plane-wave PAW DFT code, each broadened by exp(−x²/s²) with s = 0.15 eV, and counting both spins.", "known_error": "It wasn't checked against measurements. A measured Sommerfeld coefficient is larger than the bare one, by the electrons' coupling to vibrations and spins.", "at_the_fermi_level_per_ev_and_atom": 1.1}, "run_times": ["r²SCAN ground state and Kubo–Greenwood sums in our DFT code (100 atoms): 465 s on 16 vCPUs (AMD EPYC)."]}